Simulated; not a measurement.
{"formula": "Y6C2O", "space_group": "C2/m", "property": "electric field gradients and quadrupole couplings", "method": {"name": "r²SCAN+rVV10", "program": "dft", "known_error": "In our tests on 74 crystals, 83 quadrupole couplings of various elements lay typically 10% from the measured ones, and within 25% four times in five, though small ones can be far off."}, "notes": ["The gradients are for atoms at rest. Vzz is the tensor's principal value of largest size. A coupling is the size of eQVzz/h, for the isotope's tabulated quadrupole moment Q (Stone, IAEA, INDC(NDS)-0833, 2021). A site's number counts its element's sites in the structure's order."], "caution": "Some of these results are doubtful; see the notes after them.", "values": {"sites": {"Y1": {"Vzz_1e21_V_per_m2": 8.97, "asymmetry": 0.05}, "Y2": {"Vzz_1e21_V_per_m2": -1.81, "asymmetry": 0.41}, "Y3": {"Vzz_1e21_V_per_m2": -9.74, "asymmetry": 0.06}, "C": {"Vzz_1e21_V_per_m2": 0.59, "asymmetry": 0.65}, "O": {"Vzz_1e21_V_per_m2": -1.18, "asymmetry": 0.14, "Vzz_axis": "at 19° to its shortest bond (to Y)", "isotope": "17O", "quadrupole_coupling_size_MHz": 0.727, "highest_NQR_line_MHz": 0.217}}}, "structure": {"cell": {"a": 15.654, "b": 3.576, "c": 7.243, "beta": 104.73}, "sites": [["Y", "4i", 0.1617, 0, 0.0953], ["Y", "4i", 0.17, 0, 0.5692], ["Y", "4i", 0.4954, 0, 0.7616], ["C", "4i", 0.3372, 0, 0.6737], ["O", "2a", 0, 0, 0]], "relaxed_in": "r²SCAN+rVV10", "starting_structure": "a calculated one from the Alexandria database"}, "ground_state": {"method": "r²SCAN+rVV10", "program": "dft", "energy_above_hull_meV_per_atom": 54, "magnetic_order": "none"}, "notes_on_the_results": {"notes": ["By Löwdin's projections, O's p orbital along the axis of Vzz holds 1.67 electrons, and the two across it 1.65 each on average. These counts move charge from anions to cations, so they compare only between sites with like neighbours, and to about 0.03 electron. In our tests an imbalance of under 0.2 electron followed the gradient poorly.", "At Y1, Y2, Y3 and C, a coarser mesh of k-points may change the gradient by up to a quarter, or by 0.04 × 10²¹ V/m² where it is small."]}, "run_times": {"this_property": ["r²SCAN+rVV10 single point with electric field gradients, 2 runs (9 atoms): 16 s (972 k-points) and 33 s (2,304 k-points) on 16 vCPUs (AMD EPYC).", "r²SCAN+rVV10 single point (9 atoms, 525 k-points): 20 s on 16 vCPUs (Intel Xeon).", "Together these used 18 vCPU-minutes."]}}